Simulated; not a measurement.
{"title": "On fluorinated monoclinic HfO₂(-111), with 18.3 F per nm², one Hf atom takes 3 NMe₂ in exchange for the surface's halide", "sort": "ligand exchange", "process": "A model of a step in thermal atomic layer etching. Materials and reagents are varied systematically, so this pair needn't be a known or workable etch.", "surface": "fluorinated monoclinic HfO₂(-111), with 18.3 F per nm². The reacting atom is one of the top Hf atoms, chosen for its bonds to F. As prepared it has 5 F and 3 O as neighbours, of which 1 F is terminal. But the starting surface here is a rebuilt form that a search found, 1.19 eV below the prepared one in r²SCAN+rVV10, in which the Hf atom has already come out onto the surface, 6.3 Å from its site, and has 6 F as neighbours. An O and an F have also traded sites 8 Å from that atom, which gives 0.2 eV of that gain.", "notation": "Each energy is that of its equation's right side less the left, so it's negative where energy is released. What isn't in square brackets is a gas. NMe₂ is dimethylamide.", "series": [{"series": "On fluorides and fluorinated surfaces, a metal atom takes 3 NMe₂ in exchange for the surface's halide", "what_changes": "the surface", "here": "fluorinated monoclinic HfO₂(-111), with 18.3 F per nm²"}, {"series": "On surfaces of HfO₂ that end in a halide, a metal atom takes 3 NMe₂ in exchange for the surface's halide", "what_changes": "the face or the site", "here": "fluorinated monoclinic HfO₂(-111), with 18.3 F per nm²"}, {"series": "On fluorinated monoclinic HfO₂(-111), with 18.3 F per nm², one Hf atom takes 3 of an anionic ligand in exchange for the surface's halide", "what_changes": "the ligand", "here": "NMe₂"}, {"series": "On fluorinated monoclinic HfO₂(-111), with 18.3 F per nm², one Hf atom takes one NMe₂ after another", "what_changes": "their number", "here": 3}], "method": {"slab": "The slab was cut from the bulk crystal, with 3 trilayers, of which the lowest is held. Some of the top layer's O were each exchanged for two F, at places that were sought with the learned potential PET-MAD and ranked in r²SCAN+rVV10. That layer is an oxyfluoride, with about a quarter of the F below the surface. Its back has the same ending, which is held too. For this record DFT relaxed all but the 48 held atoms of the slab's 132 (Hf₃₆O₄₈F₄₈), in a periodic cell of 11.87 by 12.09 Å at 114° (1.31 nm²) that is 30 Å high.", "dft": "Plane-wave PAW DFT in our DFT code, with a cutoff of 570 eV (around which the plane waves fade out), the Γ point alone, Gaussian smearing of 0.02 eV and a dipole correction. Each gas is one molecule in a box, at the same cutoff. Structures were converged on r²SCAN+rVV10's own forces, to 0.03 eV/Å unless a doubt says otherwise, by our optimiser, in which a learned potential only chooses the next point. Each energy is then a single point with a search for lower electronic states, magnetic ones included. The values in HSE06-D3(BJ), rev-vdW-DF2, RPBE and ωB97M-V are such single points on r²SCAN+rVV10's structures, and not those methods' own minima or saddles. RPBE has no dispersion term, so can put a state that dispersion binds, as it does a large adsorbed molecule, far too high.", "search": "Each changed surface was searched with the potential PET-MAD-S 1.6, learned from r²SCAN without spin, with D3(BJ) added, in 480 to 816 relaxations from random starts, short hot dynamics, ligands placed anew and hops of anions. Only forms in which every ligand is whole and bonded to the reacting atom, and no other metal atom has moved by over 1.6 Å, were counted. Those counts include a deeper search, from new starts and with more moves of anions, for the starting surface, the surface with 2 NMe₂ on its Hf atom and 2 F fewer, the surface with 3 NMe₂ on its Hf atom and 3 F fewer and the surface without its Hf atom and 4 F. The prepared surface stays the start unless DFT puts another form over 0.1 eV lower. For the surface with 2 NMe₂ on its Hf atom and 2 F fewer, DFT also relaxed a form that was found from another start, or on the matching slab of Zr. A further search began from a form of the state before that DFT had relaxed. More starts were then made from these states' forms and their relatives' (with other ligands, or more or fewer, on this slab or a like one), and most were first relaxed and ranked with a second learned potential. Such a start led DFT to the given form of [the starting surface], [the surface with 2 NMe₂ on its Hf atom and 2 F fewer], [the surface with 3 NMe₂ on its Hf atom and 3 F fewer] and [the surface without its Hf atom and 4 F]. This record's counts and times leave out that ranking, and the starts that weren't kept. Molecules' shapes and spins were searched with the learned potential OrbMol-v2. DFT relaxed the lowest one or few of each, and its own lowest is given. A lower form may exist."}, "known_errors": ["This sort missed our check against the temperatures at which chlorosilanes and TiCl₄ begin to etch fluoride powders, which tests only an order. Over 17 cases, the energy of an atom's whole removal from one flat face in r²SCAN+rVV10 put 28 of 38 like pairs (74%) in the measured order, where the mark was 75% and chance gives 50%. Those cases rest on seven slabs, and no other ligand or sort of surface was tested.", "A search with twice the effort and another seed led DFT to a form of one of the changed surfaces over 0.1 eV lower in 11 of 46 repeated cases (by up to 1.33 eV). Those repeats were made without any deeper search. On halides, slabs with 1.5 to 2.1 times the atoms changed 12 cases' energies by 0.076 eV on average (2.1% of their mean size), and by at most 0.22. VASP, on the same structures and where it found the same total moments, changed 26 cases' energies by 0.035 eV on average (1.3% of their mean size), and by at most 0.18. A finer k-mesh changed 24 cases' energies by 0.007 eV on average (0.2% of their mean size), and by at most 0.08.", "With two or more ligands on the atom, one search alone can miss a far lower form. ", "Molecules and crystals passed our check of the changes between like cases, against measured or tabulated enthalpies, which include the vibrations that these energies lack. r²SCAN+rVV10's mean errors, with their shares of the enthalpies' mean size, were 0.17 eV (5%) for 19 sublimations of halides, 0.10 eV (9%) for 13 gaseous dimers and adducts, 0.31 eV (33%) for 9 gas reactions that each exchange two to four F for Cl (half of it from InF₃ alone) and 0.33 eV (35%) for 4 reactions that form gaseous acetylacetonates. In the first two groups its values mostly lie above the enthalpies. On r²SCAN+rVV10's structures the four shares were 4, 8, 50 and 52% in HSE06-D3(BJ); 11, 10, 39 and 46% in rev-vdW-DF2; 43, 42, 41 and 53% in RPBE; 4, 5, 35 and 24% in ωB97M-V.", "Energies are electronic ones, extrapolated to no smearing, with no zero-point, thermal or entropy terms and no spin–orbit coupling. They hold for this slab and coverage, and the slab's size wasn't varied for this case.", "These are differences between minima. No barrier was calculated, nor any decomposition of the ligands, and each gas is the one written molecule, though some would condense or form larger ones."], "doubts": ["Some of these results are doubtful; see the notes after them."], "values": [{"quantity": "energy to take up the last ligand from its acid", "definition": "[the surface with 2 NMe₂ on its Hf atom and 2 F fewer] + HNMe₂ → [the surface with 3 NMe₂ on its Hf atom and 3 F fewer] + HF", "eV": {"r²SCAN+rVV10": 1.16, "HSE06-D3(BJ)": 1.14, "rev-vdW-DF2": 1.12, "ωB97M-V": 1.04}}, {"quantity": "energy for the atom to leave with its ligands", "definition": "[the surface with 3 NMe₂ on its Hf atom and 3 F fewer] → [the surface without its Hf atom and 4 F] + HfF(NMe₂)₃", "eV": {"r²SCAN+rVV10": 3.41, "HSE06-D3(BJ)": 3.15, "rev-vdW-DF2": 2.51, "ωB97M-V": 3.63}}, {"quantity": "energy for the atom to leave as its plain halide", "definition": "[the starting surface] → [the surface without its Hf atom and 4 F] + HfF₄", "eV": {"r²SCAN+rVV10": 2.78, "HSE06-D3(BJ)": 2.59, "rev-vdW-DF2": 2.19, "RPBE": 1.03, "ωB97M-V": 2.87}, "agreement": "The 4 methods with dispersion agree on the sign, and span 0.68 eV, or 24% of r²SCAN+rVV10's value. RPBE, without dispersion, has the same sign as r²SCAN+rVV10."}, {"quantity": "energy of the whole removal from this site", "definition": "[the starting surface] + 3 HNMe₂ → [the surface without its Hf atom and 4 F] + HfF(NMe₂)₃ + 3 HF", "eV": {"r²SCAN+rVV10": 6.23, "HSE06-D3(BJ)": 5.86, "rev-vdW-DF2": 5.49, "RPBE": 4.78, "ωB97M-V": 6.3}, "agreement": "The 4 methods with dispersion agree on the sign, and span 0.81 eV, or 13% of r²SCAN+rVV10's value. RPBE, without dispersion, has the same sign as r²SCAN+rVV10."}, {"quantity": "energy to take up the last ligand from another reagent", "definition": "[the surface with 2 NMe₂ on its Hf atom and 2 F fewer] + Ga(NMe₂)₃ → [the surface with 3 NMe₂ on its Hf atom and 3 F fewer] + GaF(NMe₂)₂", "eV": {"r²SCAN+rVV10": 0.42, "HSE06-D3(BJ)": 0.46, "rev-vdW-DF2": 0.42, "ωB97M-V": 0.34}}, {"quantity": "energy of the whole removal from this site by that reagent", "definition": "[the starting surface] + 3 Ga(NMe₂)₃ → [the surface without its Hf atom and 4 F] + HfF(NMe₂)₃ + 3 GaF(NMe₂)₂", "eV": {"r²SCAN+rVV10": 4.02, "HSE06-D3(BJ)": 3.81, "rev-vdW-DF2": 3.42, "RPBE": 2.05, "ωB97M-V": 4.2}, "agreement": "The 4 methods with dispersion agree on the sign, and span 0.78 eV, or 19% of r²SCAN+rVV10's value. RPBE, without dispersion, has the same sign as r²SCAN+rVV10."}], "notes": ["With 2 NMe₂, 1 of the surface's own O has changed site. That state's energy includes this, on which the methods can differ much.", "With 2 NMe₂, the Hf atom has sunk back towards the slab, which undoes part of the rebuilding.", "With 3 NMe₂, 1 of the surface's own O has changed site. That state's energy includes this, on which the methods can differ much.", "With 3 NMe₂, the Hf atom has moved 6.2 Å from its place in the rebuilt surface."], "states": {"about": "All of these are r²SCAN+rVV10's, unless a key names another method. An atom's number is its place in the cell, and a bonded neighbour is any atom within about 1.3 times the sum of the covalent radii. A slab's gap and edges are those of the whole thin slab at its k-points, surface states and underside included, so they aren't the material's own. Where a molecule has no bound empty level, its LUMO is a state of its box. The dipole is the whole cell's, and is positive where its positive end is on top. Numbers differ from state to state. Positions are those of the reacting atom, its ligands and their bonded neighbours, or of the atoms around a vacancy, with the vacuum along +z.", "each": [{"state": "the starting surface", "formula": "Hf₃₆O₄₈F₄₈", "other_starts_relaxed_by_dft_lie_higher_by_eV": [0.22, 0.35, 0.62, 0.67, 0.68, 0.76, 0.77, 0.9, 1.19], "bonded_neighbours_Å": {"Hf112": "F127 1.88, F131 1.89, F95 1.89, F125 2.19, F130 2.20, F128 2.22"}, "bonds_that_tie_it_to_the_surface_Å": {"Hf112": [2.19, 2.2, 2.22]}, "bader_charges_e": {"Hf112": 2.85}, "gap_eV": {"r²SCAN+rVV10": 5.09, "HSE06-D3(BJ)": 6.27}, "band_edges_from_the_vacuum_eV": {"r²SCAN+rVV10": {"highest_filled": -9.91, "lowest_empty": -4.83}, "HSE06-D3(BJ)": {"highest_filled": -10.78, "lowest_empty": -4.51}}, "dipole_e_Å": -0.24, "positions_Å": "F95 0.26 -3.77 18.75; Hf112 -0.50 -2.18 18.07; F125 -1.22 -0.74 16.59; F127 -1.98 -1.86 19.19; F128 0.85 -2.43 16.33; F130 -1.84 -3.41 16.84; F131 0.70 -0.86 18.68"}, {"state": "the surface with 2 NMe₂ on its Hf atom and 2 F fewer", "formula": "Hf₃₆C₄H₁₂N₂O₄₈F₄₆", "other_starts_relaxed_by_dft_lie_higher_by_eV": [0.3, 0.64, 0.68, 0.75, 0.78, 0.82, 0.85, 1.95, 1.97, 2.43, 2.44], "bonded_neighbours_Å": {"Hf111": "F129 1.90, F127 2.12, F118 2.15, F101 2.34, N131 1.98, N140 2.24"}, "bonds_that_tie_it_to_the_surface_Å": {"Hf111": [2.12, 2.15, 2.34]}, "ligands'_bonds_to_metal_atoms_Å": ["NMe₂: N131–Hf111 1.98", "NMe₂: N140–Hf104 2.28, N140–Hf111 2.24"], "rise_from_its_starting_place_Å": -1.19, "bader_charges_e": {"Hf111": 2.66, "N131": -1.25, "N140": -1.3, "sum over the ligands": -0.97}, "gap_eV": {"r²SCAN+rVV10": 2.9, "HSE06-D3(BJ)": 3.83}, "dipole_e_Å": 0.76}, {"state": "the surface with 3 NMe₂ on its Hf atom and 3 F fewer", "formula": "Hf₃₆C₆H₁₈N₃O₄₈F₄₅", "other_starts_relaxed_by_dft_lie_higher_by_eV": [0.6, 0.69, 0.73, 0.76, 0.84, 2.29, 2.3, 2.58, 2.58], "bonded_neighbours_Å": {"Hf111": "F129 1.90, F126 2.20, F123 2.38, N139 2.00, N130 2.25, N148 2.31"}, "bonds_that_tie_it_to_the_surface_Å": {"Hf111": [2.2, 2.38]}, "ligands'_bonds_to_metal_atoms_Å": ["NMe₂: N130–Hf111 2.25, N130–Hf113 2.26", "NMe₂: N139–Hf111 2.00", "NMe₂: N148–Hf106 2.25, N148–Hf111 2.31"], "rise_from_its_starting_place_Å": -0.38, "bader_charges_e": {"Hf111": 2.59, "N130": -1.28, "N139": -1.24, "N148": -1.28, "sum over the ligands": -1.48}, "gap_eV": {"r²SCAN+rVV10": 2.24, "HSE06-D3(BJ)": 3.14}, "band_edges_from_the_vacuum_eV": {"r²SCAN+rVV10": {"highest_filled": -5.72, "lowest_empty": -3.48}, "HSE06-D3(BJ)": {"highest_filled": -6.33, "lowest_empty": -3.2}}, "dipole_e_Å": 0.68}, {"state": "HNMe₂", "formula": "C₂H₇N", "bonded_neighbours_Å": {"H1": "N2 1.01"}, "bader_charges_e": {"H1": 0.34, "N2": -1.03}}, {"state": "HF", "formula": "HF", "bonded_neighbours_Å": {"H1": "F2 0.92"}, "bader_charges_e": {"H1": 0.72, "F2": -0.72}}, {"state": "the surface without its Hf atom and 4 F", "formula": "Hf₃₅O₄₈F₄₄", "other_starts_relaxed_by_dft_lie_higher_by_eV": [0.29, 0.32, 0.35, 0.35, 0.69, 0.93, 1.0, 1.0, 1.02, 1.18], "bonded_neighbours_Å": {"F124": "Hf105 1.89", "F126": "Hf111 1.89", "F121": "Hf103 1.89", "Hf105": "F124 1.89, F100 2.22, O93 2.11, O110 2.14, O88 2.18, O86 2.21, O80 2.23", "F123": "Hf106 1.90", "Hf112": "F127 1.87, F116 2.10, F99 2.22, F113 2.43, O85 2.05, O110 2.12, O88 2.14", "Hf106": "F123 1.90, F119 2.18, O89 2.10, O108 2.12, O85 2.14, O91 2.23, O79 2.27"}, "gap_eV": {"r²SCAN+rVV10": 5.04, "HSE06-D3(BJ)": 6.23}, "dipole_e_Å": -0.01, "positions_Å": "Hf105 -3.50 9.35 14.50; Hf106 2.61 13.06 14.53; Hf112 -0.61 10.79 15.18; F121 -6.46 10.78 16.63; F123 2.82 12.85 16.41; F124 -3.72 9.42 16.38; F126 -7.11 7.24 16.94"}, {"state": "HfF(NMe₂)₃", "formula": "HfC₆H₁₈N₃F", "bonded_neighbours_Å": {"Hf1": "F2 1.93, N3 2.02, N21 2.02, N12 2.02"}, "bader_charges_e": {"Hf1": 2.47, "F2": -0.75, "N3": -1.27, "N12": -1.27, "N21": -1.27}, "homo_lumo_gap_eV": {"r²SCAN+rVV10": 4.82, "HSE06-D3(BJ)": 5.19}, "positions_Å": "Hf1 9.90 9.03 9.79; F2 10.90 7.63 8.92; N3 8.02 8.43 10.21; C4 7.94 7.15 10.89; C5 6.72 8.98 9.92; H6 7.41 6.40 10.29; H7 7.43 7.22 11.86; H8 8.95 6.75 11.08; H9 6.13 9.15 10.84; H10 6.13 8.31 9.28; H11 6.82 9.94 9.41; N12 10.77 9.58 11.52; C13 12.20 9.84 11.42; C14 10.29 9.68 12.88; H15 12.54 9.74 10.38; H16 12.79 9.15 12.03; H17 12.44 10.87 11.74; H18 9.22 9.46 12.92; H19 10.81 8.98 13.55; H20 10.44 10.69 13.29; N21 9.77 10.67 8.62; C22 10.09 12.06 8.83; C23 9.35 10.40 7.26; H24 9.22 12.71 8.65; H25 10.90 12.40 8.16; H26 10.42 12.22 9.86; H27 10.12 10.66 6.53; H28 8.43 10.95 7.00; H29 9.13 9.33 7.12"}, {"state": "HfF₄", "formula": "HfF₄", "bonded_neighbours_Å": {"Hf1": "F5 1.89, F2 1.89, F4 1.89, F3 1.89"}, "bader_charges_e": {"Hf1": 2.78, "F5": -0.69}}, {"state": "Ga(NMe₂)₃", "formula": "GaC₆H₁₈N₃", "bonded_neighbours_Å": {"Ga1": "N11 1.81, N20 1.81, N2 1.81"}, "bader_charges_e": {"Ga1": 1.65, "N20": -1.27}}, {"state": "GaF(NMe₂)₂", "formula": "GaC₄H₁₂N₂F", "bonded_neighbours_Å": {"Ga1": "F2 1.76, N3 1.79, N12 1.79"}, "bader_charges_e": {"Ga1": 1.75, "F2": -0.75, "N12": -1.28}}]}, "notes_on_the_results": {"doubts": ["In the surface with 2 NMe₂ on its Hf atom and 2 F fewer, 3 atoms that lay over 6 Å from the site have moved by over 0.9 Å, so its energy includes a wider rearrangement, and may depend on the cell.", "In the surface with 3 NMe₂ on its Hf atom and 3 F fewer, 3 atoms that lay over 6 Å from the site have moved by over 0.9 Å, so its energy includes a wider rearrangement, and may depend on the cell."]}, "run_times": ["r²SCAN+rVV10 relaxation in our DFT code, with the learned potential PET-MAD choosing the steps, 58 runs (127 to 156 atoms): 49 to 568 s each on 16 vCPUs (AMD EPYC, AMD EPYC 9755, Intel Xeon).", "r²SCAN+rVV10 single point in our DFT code, with a search for lower electronic states, 58 runs (127 to 156 atoms): 107 to 412 s each on 16 vCPUs (AMD EPYC, AMD EPYC 9755, Intel Xeon).", "search for low forms with the learned potential PET-MAD and D3(BJ), 15 runs (127 to 156 atoms): 1,066 to 7,821 s each on 16 vCPUs (AMD EPYC, Intel Xeon).", "search for low forms with the learned potential PET-MAD and D3(BJ), 2 runs (132 atoms): 2,645 to 3,143 s each on 32 vCPUs (AMD EPYC).", "rev-vdW-DF2 single point in our DFT code, with a search for lower electronic states, 5 runs (127 to 156 atoms): 71 to 285 s each on 16 vCPUs (AMD EPYC, AMD EPYC 9755).", "RPBE single point in our DFT code, with a search for lower electronic states, 5 runs (127 to 156 atoms): 51 to 174 s each on 16 vCPUs (AMD EPYC, AMD EPYC 9755).", "HSE06-D3(BJ) single point in our DFT code, with a search for lower electronic states, 5 runs (127 to 156 atoms): 23 to 34 s each on one H100.", "ωB97M-V single point in our DFT code, with a search for lower electronic states, 5 runs (127 to 156 atoms): 56 to 64 s each on one H100.", "search for a molecule's low forms with the learned potential OrbMol-v2, 6 runs (2 to 29 atoms): 16 to 224 s each on 8 vCPUs (AMD EPYC, Intel Xeon).", "r²SCAN+rVV10 relaxation of a molecule in our DFT code, with the learned potential OrbMol-v2 choosing the steps, 6 runs (2 to 29 atoms): 12 to 104 s each on 16 vCPUs (AMD EPYC).", "r²SCAN+rVV10 single point of a molecule in our DFT code, with a search for lower electronic states, 3 runs (2 to 10 atoms): 32 to 57 s each on 8 vCPUs (AMD EPYC).", "rev-vdW-DF2 single point of a molecule in our DFT code, with a search for lower electronic states, 3 runs (2 to 10 atoms): 18 to 26 s each on 8 vCPUs (AMD EPYC).", "RPBE single point of a molecule in our DFT code, with a search for lower electronic states, 3 runs (2 to 10 atoms): 9 to 13 s each on 8 vCPUs (AMD EPYC).", "HSE06-D3(BJ) single point of a molecule in our DFT code, with a search for lower electronic states, 2 runs (2 to 10 atoms): 19 to 29 s each on 8 vCPUs (AMD EPYC).", "ωB97M-V single point of a molecule in our DFT code, with a search for lower electronic states, 2 runs (2 to 10 atoms): 66 to 83 s each on 8 vCPUs (AMD EPYC).", "r²SCAN+rVV10 single point of a molecule in our DFT code, with a search for lower electronic states, 3 runs (20 to 29 atoms): 36 to 203 s each on 16 vCPUs (AMD EPYC, Intel Xeon).", "rev-vdW-DF2 single point of a molecule in our DFT code, with a search for lower electronic states, 3 runs (20 to 29 atoms): 24 to 49 s each on 16 vCPUs (AMD EPYC).", "RPBE single point of a molecule in our DFT code, with a search for lower electronic states, 3 runs (20 to 29 atoms): 15 to 23 s each on 16 vCPUs (AMD EPYC).", "HSE06-D3(BJ) single point of a molecule in our DFT code, with a search for lower electronic states, 4 runs (5 to 29 atoms): 11 to 19 s each on one H200.", "ωB97M-V single point of a molecule in our DFT code, with a search for lower electronic states, 3 runs (20 to 29 atoms): 17 to 29 s each on one H200.", "ωB97M-V single point of a molecule in our DFT code, with a search for lower electronic states (5 atoms): 17 s on one H100."]}